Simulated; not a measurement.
{"formula": "K2Tl2S3", "space_group": "C2/m", "property": "band gap", "method": {"name": "HSE06, without phonons or spin–orbit coupling, but for the values that name the coupling", "program": "dft", "known_error": "In our tests on 150 semiconductors to which it gave 1 to 4 eV, HSE06 missed the measured gap by 0.3 eV on average, and was up to about 1 eV too narrow in ionic ones."}, "notes": ["HSE06's band edges were sought on its k-mesh, at points where the ground state's bands lie at or near their edges, and where its own levels pointed to a narrower gap. So a place that symmetry doesn't fix is usually taken from those bands, and is only rough.", "The change that spin–orbit coupling makes to the gap is from HSE06 made self-consistent with it.", "Coordinates of k are in the reciprocal axes of the conventional cell."], "structure": {"cell": {"a": 15.083, "b": 4.276, "c": 7.423, "beta": 111}, "sites": [["K", "4i", 0.3866, 0, 0.1414], ["Tl", "4i", 0.156, 0, 0.3166], ["S", "2a", 0, 0, 0], ["S", "4i", 0.2268, 0, 0.7085]], "relaxed_in": "r²SCAN+rVV10", "starting_structure": "a calculated one from the Alexandria database"}, "values": {"band_gap_eV": 1.02, "gap_type": "indirect", "valence_top_at": "near k = (1, 0.2, 0)", "conduction_bottom_at": "near k = (0.32, 0, 0.11)", "least_direct_gap_eV": 1.23, "least_direct_gap_at": "near k = (0.49, 0, 0.13)", "band_gap_with_spin_orbit_eV": 1.03, "least_direct_gap_with_spin_orbit_eV": 1.24}, "ground_state": {"method": "r²SCAN+rVV10", "program": "dft", "energy_above_hull_meV_per_atom": 80, "band_gap_eV": 0.76, "band_gap_with_spin_orbit_eV": 0.77, "magnetic_order": "none"}, "run_times": {"this_property": ["HSE06 single point with band energies, 2 runs (7 atoms): 11 s (16 k-points, bands at 3 k-points) and 15 s (80 k-points, bands at 6 k-points) on 16 vCPUs (Intel Xeon).", "HSE06+SOC single point with band energies (7 atoms, 16 k-points, bands at 3 k-points): 42 s on 16 vCPUs (Intel Xeon).", "Together these used 18 vCPU-minutes."]}}